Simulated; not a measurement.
{"formula": "MoTe2", "space_group": "P2_1/m", "property": "shifts of the vibrations at Γ with pressure", "method": {"name": "harmonic modes at Γ, from force constants by displacements in r²SCAN+rVV10, in cells with 2% less and more volume, with the shape and atoms relaxed", "program": "The DFT code, with our own scripts for the modes and their slopes", "known_error": "In our only test on a metal, Sb, the slope was nearly twice the measured one, while in 14 insulators without moments, half of 62 measured slopes, all under 10 cm⁻¹ per GPa, were met within 0.4."}, "notes": ["A Grüneisen parameter is −d ln ν/d ln V, and a slope is that times the frequency over the bulk modulus, both at zero pressure and 0 K.", "Under 50 cm⁻¹ neither a Grüneisen parameter nor a slope counts as a value, since a small error in the forces can change them much.", "In our tests, two codes' Grüneisen parameters differed by up to 0.15 for lines above 170 cm⁻¹, and mostly by up to 0.4 for those from 90 to 150, and none under 90 was compared. For a line near 90 cm⁻¹ that pressure softens fast, they were −5.9 and −4.4.", "The cell's angles change too, so the axes' changes needn't add up to the volume's.", "The k-points can move a metal's low modes far: in our tests a denser mesh raised one by half in one metal, and made a large imaginary one real in another.", "The values leave out spin–orbit coupling."], "caution": "Some of these results are doubtful; see the notes after them.", "structure": {"cell": {"a": 6.321, "b": 3.493, "c": 14.178, "beta": 92.65}, "sites": [["Mo", "2e", 0.1791, 0.25, 0.4929], ["Mo", "2e", 0.6807, 0.25, 0.0074], ["Te", "2e", 0.0838, 0.25, 0.1022], ["Te", "2e", 0.4078, 0.25, 0.8549], ["Te", "2e", 0.5614, 0.25, 0.3976], ["Te", "2e", 0.9356, 0.25, 0.645]], "relaxed_in": "r²SCAN+rVV10", "starting_structure": "a calculated one from the Materials Project"}, "values": {"highest_mode_slope_cm-1_per_GPa": -0.9, "highest_mode_gruneisen_parameter": -0.08, "least_gruneisen_parameter_of_modes_from_50_cm-1": -0.17, "modes": [{"frequency_cm-1": 7, "symmetry": "Bu", "allowed_in": "infrared", "gruneisen_parameter": null, "slope_cm-1_per_GPa": null, "kinetic_energy_and_motion": "Te 72%, Mo 28%"}, {"frequency_cm-1": 26, "symmetry": "Au", "allowed_in": "infrared", "gruneisen_parameter": null, "slope_cm-1_per_GPa": null, "kinetic_energy_and_motion": "Te 73%, Mo 27%"}, {"frequency_cm-1": 31, "symmetry": "Bu", "allowed_in": "infrared", "gruneisen_parameter": null, "slope_cm-1_per_GPa": null, "kinetic_energy_and_motion": "Te 70%, Mo 30%"}, {"frequency_cm-1": 78, "symmetry": "Ag", "allowed_in": "Raman", "gruneisen_parameter": 0.4, "slope_cm-1_per_GPa": 1.1, "kinetic_energy_and_motion": "Te 92%"}, {"frequency_cm-1": 88, "symmetry": "Ag", "allowed_in": "Raman", "gruneisen_parameter": 1.1, "slope_cm-1_per_GPa": 3.5, "kinetic_energy_and_motion": "Te 93%"}, {"frequency_cm-1": 94, "symmetry": "Bg", "allowed_in": "Raman", "gruneisen_parameter": 0.0, "slope_cm-1_per_GPa": -0.1, "kinetic_energy_and_motion": "Te 83%, Mo 17%"}, {"frequency_cm-1": 96, "symmetry": "Bg", "allowed_in": "Raman", "gruneisen_parameter": 0.4, "slope_cm-1_per_GPa": 1.6, "kinetic_energy_and_motion": "Te 83%, Mo 17%"}, {"frequency_cm-1": 108, "symmetry": "Bg", "allowed_in": "Raman", "gruneisen_parameter": 0.7, "slope_cm-1_per_GPa": 3.0, "kinetic_energy_and_motion": "Te 100%"}, {"frequency_cm-1": 108, "symmetry": "Bg", "allowed_in": "Raman", "gruneisen_parameter": 0.9, "slope_cm-1_per_GPa": 3.7, "kinetic_energy_and_motion": "Te 100%"}, {"frequency_cm-1": 113, "symmetry": "Au", "allowed_in": "infrared", "gruneisen_parameter": 0.5, "slope_cm-1_per_GPa": 1.9, "kinetic_energy_and_motion": "Te 97%"}, {"frequency_cm-1": 113, "symmetry": "Ag", "allowed_in": "Raman", "gruneisen_parameter": 0.3, "slope_cm-1_per_GPa": 1.2, "kinetic_energy_and_motion": "Te 93%"}, {"frequency_cm-1": 115, "symmetry": "Au", "allowed_in": "infrared", "gruneisen_parameter": 0.7, "slope_cm-1_per_GPa": 3.2, "kinetic_energy_and_motion": "Te 97%"}, {"frequency_cm-1": 118, "symmetry": "Ag", "allowed_in": "Raman", "gruneisen_parameter": 0.4, "slope_cm-1_per_GPa": 1.7, "kinetic_energy_and_motion": "Te 93%"}, {"frequency_cm-1": 121, "symmetry": "Bu", "allowed_in": "infrared", "gruneisen_parameter": -0.1, "slope_cm-1_per_GPa": -0.7, "kinetic_energy_and_motion": "Te 96%"}, {"frequency_cm-1": 129, "symmetry": "Bu", "allowed_in": "infrared", "gruneisen_parameter": 0.4, "slope_cm-1_per_GPa": 2.2, "kinetic_energy_and_motion": "Te 96%"}, {"frequency_cm-1": 129, "symmetry": "Ag", "allowed_in": "Raman", "gruneisen_parameter": 0.5, "slope_cm-1_per_GPa": 2.4, "kinetic_energy_and_motion": "Te 98%"}, {"frequency_cm-1": 131, "symmetry": "Ag", "allowed_in": "Raman", "gruneisen_parameter": 0.6, "slope_cm-1_per_GPa": 2.8, "kinetic_energy_and_motion": "Te 98%"}, {"frequency_cm-1": 134, "symmetry": "Bu", "allowed_in": "infrared", "gruneisen_parameter": 0.2, "slope_cm-1_per_GPa": 1.1, "kinetic_energy_and_motion": "Te 94%"}, {"frequency_cm-1": 140, "symmetry": "Bu", "allowed_in": "infrared", "gruneisen_parameter": 0.6, "slope_cm-1_per_GPa": 3.1, "kinetic_energy_and_motion": "Te 93%"}, {"frequency_cm-1": 162, "symmetry": "Ag", "allowed_in": "Raman", "gruneisen_parameter": 0.1, "slope_cm-1_per_GPa": 0.8, "kinetic_energy_and_motion": "Te 95%"}, {"frequency_cm-1": 166, "symmetry": "Ag", "allowed_in": "Raman", "gruneisen_parameter": 0.5, "slope_cm-1_per_GPa": 3.4, "kinetic_energy_and_motion": "Te 95%"}, {"frequency_cm-1": 186, "symmetry": "Au", "allowed_in": "infrared", "gruneisen_parameter": 0.35, "slope_cm-1_per_GPa": 2.5, "kinetic_energy_and_motion": "Mo 70%, Te 30%; stretches Mo–Te"}, {"frequency_cm-1": 187, "symmetry": "Au", "allowed_in": "infrared", "gruneisen_parameter": 0.39, "slope_cm-1_per_GPa": 2.8, "kinetic_energy_and_motion": "Mo 69%, Te 31%; stretches Mo–Te"}, {"frequency_cm-1": 193, "symmetry": "Bg", "allowed_in": "Raman", "gruneisen_parameter": 0.09, "slope_cm-1_per_GPa": 0.7, "kinetic_energy_and_motion": "Mo 82%, Te 18%; stretches Mo–Te"}, {"frequency_cm-1": 197, "symmetry": "Bg", "allowed_in": "Raman", "gruneisen_parameter": 0.27, "slope_cm-1_per_GPa": 2.0, "kinetic_energy_and_motion": "Mo 84%, Te 16%; stretches Mo–Te"}, {"frequency_cm-1": 201, "symmetry": "Bu", "allowed_in": "infrared", "gruneisen_parameter": 0.36, "slope_cm-1_per_GPa": 2.8, "kinetic_energy_and_motion": "Mo 66%, Te 34%; stretches Mo–Te"}, {"frequency_cm-1": 202, "symmetry": "Bu", "allowed_in": "infrared", "gruneisen_parameter": 0.38, "slope_cm-1_per_GPa": 2.9, "kinetic_energy_and_motion": "Mo 66%, Te 34%; stretches Mo–Te"}, {"frequency_cm-1": 260, "symmetry": "Ag", "allowed_in": "Raman", "gruneisen_parameter": -0.15, "slope_cm-1_per_GPa": -1.5, "kinetic_energy_and_motion": "Mo 86%; stretches Mo–Te"}, {"frequency_cm-1": 262, "symmetry": "Ag", "allowed_in": "Raman", "gruneisen_parameter": 0.07, "slope_cm-1_per_GPa": 0.7, "kinetic_energy_and_motion": "Mo 86%; stretches Mo–Te"}, {"frequency_cm-1": 269, "symmetry": "Ag", "allowed_in": "Raman", "gruneisen_parameter": -0.14, "slope_cm-1_per_GPa": -1.4, "kinetic_energy_and_motion": "Mo 92%; stretches Mo–Te"}, {"frequency_cm-1": 271, "symmetry": "Ag", "allowed_in": "Raman", "gruneisen_parameter": -0.12, "slope_cm-1_per_GPa": -1.2, "kinetic_energy_and_motion": "Mo 92%; stretches Mo–Te"}, {"frequency_cm-1": 280, "symmetry": "Bu", "allowed_in": "infrared", "gruneisen_parameter": -0.17, "slope_cm-1_per_GPa": -1.8, "kinetic_energy_and_motion": "Mo 66%, Te 34%; stretches Mo–Te"}, {"frequency_cm-1": 280, "symmetry": "Bu", "allowed_in": "infrared", "gruneisen_parameter": -0.08, "slope_cm-1_per_GPa": -0.9, "kinetic_energy_and_motion": "Mo 68%, Te 32%; stretches Mo–Te"}], "bulk_modulus_GPa": 26, "percent_change_of_axes_for_1_percent_of_volume": {"a": 0.05, "b": 0.0, "c": 0.93}}, "measured": ["Measured: bulk modulus 24 GPa (1T' monoclinic, high-pressure XRD equation of state)."], "ground_state": {"method": "r²SCAN+rVV10", "program": "dft", "energy_above_hull_meV_per_atom": 15, "magnetic_order": "none"}, "notes_on_the_results": {"notes": ["If it's really a metal, free electrons largely hide the infrared lines.", "The lowest frequency is too near zero to tell whether the crystal would distort, since for such a vibration a real one under 20 cm⁻¹ can't be told from an imaginary one.", "In its harmonic spectrum, by frozen waves, a mode at Γ or on the zone's boundary is too soft, beside the calculation's noise, to be sure of its frequency or that it's real.", "The remaining notes are on the crystal's structure and ground state.", "The crystal lies 15 meV per atom above another structure of this formula, a measured one (COD 9009147) in space group P6_3/mmc."]}, "run_times": {"this_property": ["r²SCAN+rVV10 relaxation in a fixed cell, 9 runs (12 atoms, 288 k-points): from 15 s (1 step) to 49 s (5 steps) on 16 vCPUs (AMD EPYC), summing to 5.7 min.", "r²SCAN+rVV10 finite-difference Γ-point phonons with their ground state, 3 runs (12 atoms, 288 k-points): 17 to 19 min each on 16 vCPUs (AMD EPYC), summing to 53 min.", "Together these used 16 vCPU-hours."]}}